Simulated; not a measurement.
{"material": "amorphous SiO₂/largely crystalline HfO₂ with an oxide layer of 75% Sn and 25% Ti", "family": "dipole layers between amorphous silica and largely crystalline hafnia", "design": {"dopant": "Ti", "codopant": "Sn", "share": 75}, "added_cations_1e14_per_cm2": {"Sn": 5.44, "Ti": 1.81}, "method": "Learned potentials made this structure. NEP89 quenched the two films, and PET-MAD relaxed them, and then, with every mass set to 25 u, melted the middle of the stack at 5000 K, held it at 3200 K for 4.5 ps, cooled it to 1400 K in 9 ps and then to 100 K, and relaxed it. r²SCAN at 500 eV (PAW, Γ point, dipole correction) then relaxed it for up to 12 steps, towards 0.12 eV/Å. Atoms tagged 0 stayed where the potentials put them, and those tagged 2 moved as one body. The undoped stacks' and crystalline oxides' values were calculated beforehand in the DFT code, with the same PAW files. A threshold shift is the vacuum step of a blank, which is the same stack with a layer of HfO₂, less this stack's.", "check_against_measurements": "This method missed its check: for six elements, differences between mean shifts were 0.32 V off, where 0.25 was allowed and predicting no change gives 0.44. That supports a large change's direction, and not its size. The other quantities are unchecked. No measured shift was compared for Sn. Measured with Ti alone, in other stacks: about +0.25 V for 1 nm of its oxide (Maeng et al., Applied Physics Letters 96, 082905, 2010).", "limits": "There is no silicon channel, gate metal or fixed charge, and the layer was put at the interface by hand. The potentials have no explicit long-range electrostatics. PET-MAD's energies favour large dipoles more than r²SCAN's do, so it probably exaggerates differences between layers. The slab's free faces can set its gap. The melt's height is fixed by an assumed volume for each oxide, which the added thickness mostly repeats.", "note": "This is one small glass. Its step scatters from glass to glass by 0.6 to 1.2 V, depending on the layer, so only the mean of many is a prediction. A state's shares are as the DFT code divides it among the atoms, and another division would give other shares.", "zero_of_the_shifts": "The blank only adds HfO₂ to HfO₂, which should shift nothing, yet its vacuum step lies 0.26 ± 0.05 V from that of the stack with no layer, for an unknown cause. So the zero of these shifts is unsure by about that much, and those from the blank were mostly more negative than the measured ones. This layer's mean shift is negative from the blank and positive from the stack with no layer, so the calculation doesn't show which way it moves a threshold.", "threshold_shift_of_all_cells_V": {"mean": -0.177, "standard_error": 0.064, "cells": 120, "mean_from_the_stack_with_no_layer": 0.059}, "r2SCAN": {"vacuum_step_hafnia_less_silica_eV": -1.666, "slab_gap_eV": 3.174, "highest_filled_state_shares": {"O": 0.94, "Si": 0.0, "Hf": 0.03, "Sn": 0.01, "Ti": 0.03}, "lowest_empty_state_shares": {"O": 0.57, "Si": 0.01, "Hf": 0.06, "Sn": 0.32, "Ti": 0.03}, "threshold_shift_V": -0.009, "largest_force_left_eV_per_angstrom": 0.06, "dopants": {"Sn": {"effective_coordination_number": 5.23, "oxygen_bond_angstrom": 2.044, "share_of_its_oxygens_on_Si": 0.16, "share_of_its_oxygens_on_Hf": 0.76}, "Ti": {"effective_coordination_number": 3.86, "oxygen_bond_angstrom": 1.822, "share_of_its_oxygens_on_Si": 0.14, "share_of_its_oxygens_on_Hf": 0.29}}, "Si_O_Si_bridges": 45, "oxygens_on_one_Si": 6, "O_O_bonds": 0}, "structure_from_the_learned_potentials": {"cell_angstrom": [10.5, 10.5, 29.0], "elements": "O O O Si O O O Si Si Si O O O O Si O O O O O O O O O O Si Si O O O Si Si O Si O O Si O O O Si Si Si O Si O O Si O O O O O O O O Si O Si O O Si Si O Si O Si Si O Si O O O Hf O O Hf O O Hf O O O Hf O O Hf Hf Hf O O Hf Hf O O O Hf Hf O O O O O O O Hf O Hf Hf Hf O O O O O O O Hf O O Hf O O Hf O Hf O O O Hf Hf O Hf O O O O O O O O Hf Hf O Sn Sn O O Sn O Sn O O O Ti O Ti O O O O O O O O O Sn Sn", "tags": "100111011010110110000010100110101110001000001010011100100010110000110111221221111112122221112211212222122111121212221111221121111111212112222121111111111111111111111111", "positions_angstrom": [[7.961, 10.182, 11.913], [8.244, 7.063, 5.047], [1.873, 1.411, 6.866], [4.844, 7.343, 11.915], [8.07, 6.509, 16.237], [2.37, 6.472, 10.059], [1.326, 9.439, 7.135], [7.304, 7.436, 10.216], [9.861, 2.616, 9.522], [7.905, 9.722, 8.342], [8.768, 9.852, 19.868], [9.821, 8.393, 6.325], [8.231, 7.628, 11.58], [7.698, 4.087, 14.301], [4.308, 3.884, 6.255], [2.054, 2.723, 12.651], [5.014, 0.521, 10.595], [9.495, 9.501, 8.672], [7.973, 9.884, 5.132], [5.726, 4.216, 5.532], [7.394, 2.097, 5.399], [3.8, 10.243, 7.36], [8.985, 1.506, 10.306], [7.485, 3.846, 7.448], [7.73, 6.199, 9.227], [7.238, 3.66, 5.836], [0.405, 1.994, 6.615], [0.704, 2.777, 10.38], [5.839, 6.938, 10.728], [1.698, 5.361, 7.602], [3.679, 10.088, 10.81], [2.68, 9.256, 7.983], [3.023, 3.837, 10.279], [3.101, 1.508, 12.928], [6.987, 2.051, 11.82], [7.784, 0.582, 7.461], [1.443, 4.853, 6.072], [3.001, 4.612, 5.561], [5.518, 7.249, 13.385], [8.394, 4.509, 5.057], [8.338, 4.94, 8.306], [3.43, 1.327, 7.256], [1.965, 6.646, 8.541], [0.536, 7.417, 8.598], [8.396, 8.823, 12.684], [4.382, 4.26, 7.859], [9.166, 4.074, 9.39], [0.031, 8.687, 7.728], [7.431, 8.528, 7.304], [2.712, 9.705, 9.555], [2.712, 0.361, 11.846], [7.626, 8.698, 14.121], [0.649, 3.451, 5.979], [0.347, 5.81, 5.268], [7.166, 8.994, 9.622], [4.195, 2.248, 6.168], [9.213, 5.822, 5.583], [9.158, 5.789, 7.21], [5.506, 1.942, 11.262], [9.852, 1.128, 5.735], [1.283, 7.546, 12.417], [1.768, 3.556, 11.282], [8.248, 0.815, 5.908], [3.086, 7.684, 7.922], [8.273, 8.459, 5.888], [10.147, 2.132, 8.011], [2.034, 6.397, 11.639], [4.164, 3.381, 9.232], [3.798, 1.894, 8.728], [8.36, 1.234, 11.795], [3.136, 0.883, 14.389], [4.182, 8.746, 11.531], [9.171, 1.056, 21.677], [5.247, 9.893, 22.378], [3.616, 7.784, 18.301], [3.973, 2.75, 23.576], [5.446, 6.213, 22.065], [3.033, 10.374, 17.711], [9.574, 7.84, 21.189], [2.169, 4.111, 19.752], [10.402, 7.391, 15.396], [8.597, 5.747, 19.059], [0.753, 10.201, 15.313], [2.867, 7.776, 23.322], [3.346, 4.667, 14.541], [1.079, 4.426, 21.882], [5.34, 2.68, 22.035], [7.8, 1.013, 23.214], [0.409, 6.422, 21.865], [9.433, 1.813, 15.842], [1.359, 5.498, 16.329], [9.053, 10.419, 15.069], [2.626, 4.429, 23.185], [3.428, 9.731, 23.771], [8.945, 3.886, 21.364], [7.278, 6.991, 21.035], [0.008, 2.624, 22.142], [4.941, 2.978, 18.107], [6.046, 8.162, 22.867], [6.895, 6.001, 23.563], [3.833, 4.333, 21.54], [6.361, 4.399, 21.658], [6.371, 4.681, 18.118], [8.761, 9.534, 23.176], [1.172, 8.371, 22.413], [10.061, 6.225, 16.984], [6.086, 2.66, 19.865], [4.923, 9.511, 18.364], [7.723, 4.144, 19.713], [8.022, 7.635, 22.737], [5.047, 6.207, 20.092], [9.169, 2.683, 23.695], [6.108, 9.643, 20.073], [1.496, 2.759, 23.748], [1.597, 6.184, 23.626], [1.151, 0.767, 22.207], [4.084, 1.862, 16.548], [8.336, 7.81, 19.364], [6.235, 2.963, 16.407], [3.643, 9.824, 19.947], [10.258, 9.863, 21.614], [3.9, 7.803, 21.664], [0.824, 1.105, 17.951], [7.32, 0.74, 19.677], [6.184, 0.07, 23.953], [4.951, 6.239, 18.23], [1.454, 2.762, 16.148], [9.158, 4.262, 16.658], [6.448, 7.881, 18.097], [2.583, 8.118, 19.992], [2.15, 0.755, 19.455], [2.855, 7.884, 14.874], [7.933, 4.327, 23.061], [3.352, 2.389, 19.243], [6.464, 0.952, 21.649], [1.109, 9.521, 20.048], [1.739, 6.277, 20.273], [6.694, 2.766, 23.544], [9.325, 6.059, 23.073], [3.85, 0.954, 21.7], [4.052, 6.041, 23.584], [1.039, 8.402, 14.267], [2.726, 1.149, 23.346], [8.312, 9.498, 16.596], [2.186, 0.87, 16.188], [10.204, 2.731, 17.562], [6.071, 0.781, 18.023], [5.467, 3.15, 10.155], [4.099, 6.456, 14.531], [1.27, 4.988, 11.819], [6.935, 8.15, 15.972], [3.681, 4.633, 18.247], [8.572, 2.466, 18.891], [3.594, 6.288, 12.217], [9.16, 3.063, 14.384], [9.992, 7.681, 18.297], [1.65, 4.276, 15.132], [1.134, 2.398, 20.363], [9.296, 1.753, 13.021], [5.385, 9.49, 16.186], [4.551, 2.147, 12.554], [0.621, 4.261, 18.552], [0.066, 4.133, 14.174], [5.504, 6.298, 16.012], [9.834, 9.28, 13.332], [7.267, 0.854, 14.641], [5.782, 1.024, 15.845], [7.185, 4.703, 16.13]]}, "structure_after_r2SCAN": {"cell_angstrom": [10.5, 10.5, 29.0], "elements": "O O O Si O O O Si Si Si O O O O Si O O O O O O O O O O Si Si O O O Si Si O Si O O Si O O O Si Si Si O Si O O Si O O O O O O O O Si O Si O O Si Si O Si O Si Si O Si O O O Hf O O Hf O O Hf O O O Hf O O Hf Hf Hf O O Hf Hf O O O Hf Hf O O O O O O O Hf O Hf Hf Hf O O O O O O O Hf O O Hf O O Hf O Hf O O O Hf Hf O Hf O O O O O O O O Hf Hf O Sn Sn O O Sn O Sn O O O Ti O Ti O O O O O O O O O Sn Sn", "tags": "100111011010110110000010100110101110001000001010011100100010110000110111221221111112122221112211212222122111121212221111221121111111212112222121111111111111111111111111", "positions_angstrom": [[8.016, 10.152, 11.891], [8.244, 7.063, 5.047], [1.873, 1.411, 6.866], [4.86, 7.363, 11.9], [8.132, 6.427, 16.173], [2.397, 6.451, 10.043], [1.326, 9.439, 7.135], [7.319, 7.439, 10.193], [9.861, 2.62, 9.517], [7.905, 9.722, 8.342], [8.828, 9.766, 19.76], [9.821, 8.393, 6.325], [8.293, 7.61, 11.522], [7.753, 4.046, 14.211], [4.308, 3.884, 6.255], [2.067, 2.722, 12.645], [5.027, 0.505, 10.577], [9.495, 9.501, 8.672], [7.973, 9.884, 5.132], [5.726, 4.216, 5.532], [7.394, 2.097, 5.399], [3.8, 10.243, 7.36], [8.98, 1.507, 10.283], [7.485, 3.846, 7.448], [7.718, 6.196, 9.207], [7.238, 3.66, 5.836], [0.405, 1.994, 6.615], [0.7, 2.794, 10.38], [5.856, 6.964, 10.719], [1.698, 5.361, 7.602], [3.68, 10.09, 10.786], [2.68, 9.256, 7.983], [3.036, 3.828, 10.275], [3.097, 1.49, 12.893], [6.995, 2.001, 11.825], [7.784, 0.582, 7.461], [1.443, 4.853, 6.072], [3.001, 4.612, 5.561], [5.526, 7.283, 13.37], [8.394, 4.509, 5.057], [8.338, 4.94, 8.306], [3.43, 1.327, 7.256], [1.965, 6.646, 8.541], [0.536, 7.417, 8.598], [8.476, 8.789, 12.636], [4.382, 4.26, 7.859], [9.167, 4.079, 9.39], [0.031, 8.687, 7.728], [7.431, 8.528, 7.304], [2.706, 9.698, 9.548], [2.695, 0.389, 11.776], [7.718, 8.604, 14.067], [0.649, 3.451, 5.979], [0.347, 5.81, 5.268], [7.159, 9.001, 9.616], [4.195, 2.248, 6.168], [9.213, 5.822, 5.583], [9.158, 5.789, 7.21], [5.517, 1.921, 11.257], [9.852, 1.128, 5.735], [1.345, 7.551, 12.382], [1.781, 3.555, 11.274], [8.248, 0.815, 5.908], [3.086, 7.684, 7.922], [8.273, 8.459, 5.888], [10.147, 2.132, 8.011], [2.075, 6.384, 11.618], [4.178, 3.375, 9.23], [3.798, 1.894, 8.728], [8.383, 1.211, 11.776], [3.089, 0.791, 14.316], [4.163, 8.75, 11.53], [9.224, 0.971, 21.557], [5.3, 9.807, 22.258], [3.682, 7.695, 18.216], [4.026, 2.665, 23.456], [5.499, 6.128, 21.946], [3.08, 10.28, 17.638], [9.634, 7.759, 21.071], [2.232, 4.035, 19.648], [10.443, 7.316, 15.32], [8.646, 5.66, 18.93], [0.79, 10.121, 15.318], [2.919, 7.69, 23.202], [3.422, 4.597, 14.46], [1.132, 4.341, 21.763], [5.393, 2.594, 21.915], [7.853, 0.928, 23.094], [0.462, 6.337, 21.745], [9.493, 1.738, 15.775], [1.447, 5.445, 16.247], [9.13, 10.338, 15.049], [2.679, 4.344, 23.065], [3.48, 9.645, 23.651], [8.998, 3.803, 21.248], [7.348, 6.9, 20.915], [0.061, 2.539, 22.022], [4.991, 2.901, 18.0], [6.099, 8.076, 22.747], [6.948, 5.915, 23.443], [3.886, 4.248, 21.42], [6.414, 4.313, 21.538], [6.423, 4.589, 18.009], [8.813, 9.449, 23.056], [1.225, 8.285, 22.293], [10.129, 6.13, 16.9], [6.144, 2.572, 19.751], [4.986, 9.415, 18.267], [7.762, 4.076, 19.61], [8.074, 7.549, 22.617], [5.141, 6.099, 19.972], [9.222, 2.598, 23.575], [6.174, 9.559, 19.963], [1.548, 2.674, 23.628], [1.65, 6.099, 23.506], [1.203, 0.682, 22.087], [4.15, 1.762, 16.457], [8.41, 7.731, 19.247], [6.294, 2.883, 16.303], [3.709, 9.723, 19.862], [10.311, 9.778, 21.494], [3.953, 7.718, 21.544], [0.903, 1.054, 17.886], [7.388, 0.661, 19.569], [6.237, -0.015, 23.833], [4.995, 6.15, 18.118], [1.51, 2.701, 16.074], [9.216, 4.171, 16.545], [6.5, 7.79, 17.998], [2.611, 8.053, 19.873], [2.234, 0.682, 19.385], [2.893, 7.803, 14.859], [7.986, 4.241, 22.941], [3.423, 2.313, 19.146], [6.516, 0.866, 21.529], [1.156, 9.46, 19.94], [1.815, 6.192, 20.177], [6.747, 2.68, 23.424], [9.378, 5.974, 22.953], [3.903, 0.868, 21.58], [4.104, 5.956, 23.464], [1.094, 8.358, 14.244], [2.779, 1.064, 23.226], [8.367, 9.404, 16.563], [2.233, 0.81, 16.139], [10.264, 2.659, 17.477], [6.151, 0.686, 17.917], [5.48, 3.135, 10.154], [4.139, 6.394, 14.478], [1.298, 4.989, 11.82], [7.004, 8.066, 15.89], [3.732, 4.551, 18.142], [8.626, 2.396, 18.799], [3.636, 6.27, 12.188], [9.224, 3.032, 14.34], [10.093, 7.575, 18.226], [1.72, 4.214, 15.054], [1.206, 2.324, 20.266], [9.343, 1.731, 12.977], [5.449, 9.399, 16.098], [4.559, 2.115, 12.549], [0.674, 4.196, 18.459], [0.12, 4.101, 14.121], [5.57, 6.203, 15.92], [9.909, 9.258, 13.282], [7.344, 0.757, 14.589], [5.858, 0.934, 15.777], [7.237, 4.63, 16.032]]}, "run_times": ["melt and quench of 2 cells with the learned potential PET-MAD, 64 runs (168 atoms): 2,033 to 5,583 s each on 4 vCPUs (AMD EPYC, Intel Xeon).", "r²SCAN relaxation, 127 runs (168 atoms): 109 to 1,089 s each on 16 vCPUs (AMD EPYC, Intel Xeon).", "HSE06 single point, 3 runs (168 atoms): 490 to 1,494 s each on 16 vCPUs (AMD EPYC, Intel Xeon)."]}